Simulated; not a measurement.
{"series": "Core levels of the products of the adsorption of F2 on Si₀.₅Ge₀.₅(100)", "what_changes": "how the surface is ended", "about": "These values are gathered from the members' own records, and the series may have further members that aren't given here. A pair of members is compared in the methods that have both. The methods disagree on it if two put it in opposite orders, each by more than any stated margin, and it's otherwise too close to tell if one is within that margin. Signs are counted likewise. A percentage is null where the mean size is within the margin. Agreement between methods doesn't show that they're right.", "quantities": [{"quantity": "F 1s binding energy from the clean face's vacuum level, in eV", "methods_and_checks": ["Plane-wave PAW DFT in VASP 6.6.1, as the difference of total energies with and without a core hole, corrected on a surface for the hole's periodic images. Each functional takes the same structure, which r²SCAN+rVV10 in our DFT code relaxed, mostly from a learned potential's proposal. Each element's binding energies are tied to one measured line, so the functionals' agreement on their size shows little, and it's their changes between members that test them. The runs have a frozen core, and on our test molecules r²SCAN's 2p shifts of Al, Si, P and S were on average 6 to 7% larger than all-electron PySCF's, by up to 0.6 eV, and some metals' were off by as large a share or more. A small shift whose initial- and final-state parts nearly cancel can be off by a larger one. A member with unlike atoms of an element gives the sort that its note names. Unless the quantity names an element, that atom can be of another element from one member to the next, as the one that binds comes first. Outside metals each face has its own zero, its vacuum level, so a change of binding energy between faces includes that of their potentials, and spectra wouldn't show it as it stands. Members can differ in their site and coverage, and their own records have the known errors."], "members": [{"member": "bare Si₀.₅Ge₀.₅(100), with buckled dimers (p(2×2))", "note": "1s of F, bonded to Si of the surface", "r²SCAN": 690.08, "HSE06": 689.93, "PBEsol": 690.03}, {"member": "Si₀.₅Ge₀.₅(100)-(2×1), with one Cl on each dimer atom", "note": "1s of F, bonded to Si of the surface; the mean of 1 at 691.19 and 1 at 691.54 in r²SCAN", "r²SCAN": 691.36, "HSE06": 691.27, "PBEsol": 691.23}, {"member": "Si₀.₅Ge₀.₅(100)-(2×1), with one H on each dimer atom", "note": "1s of F, bonded to Si of the surface", "r²SCAN": 690.72, "HSE06": 690.61, "PBEsol": 690.63}, {"member": "Si₀.₅Ge₀.₅(100), with OH on each dimer's Si and H on its Ge, on alternate sides of the row", "note": "1s of F, bonded to Si of the surface", "r²SCAN": 690.66, "HSE06": 690.58, "PBEsol": 690.59}], "agreement": {"margin": 0.1, "all methods": {"on_each_member's_sign": {"agree": 4, "disagree": 0}, "on_each_pair's_order": {"agree": 5, "disagree": 0, "too_close_to_tell": 1}}, "HSE06 against r²SCAN": {"on_each_member's_sign": {"agree": 4, "disagree": 0}, "on_each_pair's_order": {"agree": 5, "disagree": 0, "too_close_to_tell": 1}, "mean_difference": -0.108, "mean_absolute_difference_as_percent_of_the_mean_size": 0.0, "mean_absolute_difference_in_changes_between_members_as_percent_of_their_mean_size": 5.9}, "PBEsol against r²SCAN": {"on_each_member's_sign": {"agree": 4, "disagree": 0}, "on_each_pair's_order": {"agree": 5, "disagree": 0, "too_close_to_tell": 1}, "mean_difference": -0.085, "mean_absolute_difference_as_percent_of_the_mean_size": 0.0, "mean_absolute_difference_in_changes_between_members_as_percent_of_their_mean_size": 6.7}}}, {"quantity": "shift from free F2's F bonded to F, in eV", "methods_and_checks": ["Plane-wave PAW DFT in VASP 6.6.1, as the difference of total energies with and without a core hole, corrected on a surface for the hole's periodic images. Each functional takes the same structure, which r²SCAN+rVV10 in our DFT code relaxed, mostly from a learned potential's proposal. Each element's binding energies are tied to one measured line, so the functionals' agreement on their size shows little, and it's their changes between members that test them. The runs have a frozen core, and on our test molecules r²SCAN's 2p shifts of Al, Si, P and S were on average 6 to 7% larger than all-electron PySCF's, by up to 0.6 eV, and some metals' were off by as large a share or more. A small shift whose initial- and final-state parts nearly cancel can be off by a larger one. A member with unlike atoms of an element gives the sort that its note names. Unless the quantity names an element, that atom can be of another element from one member to the next, as the one that binds comes first. Outside metals each face has its own zero, its vacuum level, so a change of binding energy between faces includes that of their potentials, and spectra wouldn't show it as it stands. Members can differ in their site and coverage, and their own records have the known errors."], "members": [{"member": "bare Si₀.₅Ge₀.₅(100), with buckled dimers (p(2×2))", "note": "1s of F, bonded to Si of the surface; counted from free F2's F bonded to F", "r²SCAN": -6.66, "HSE06": -6.8, "PBEsol": -6.81}, {"member": "Si₀.₅Ge₀.₅(100)-(2×1), with one Cl on each dimer atom", "note": "1s of F, bonded to Si of the surface; the mean of 1 at -5.56 and 1 at -5.21 in r²SCAN; counted from free F2's F bonded to F", "r²SCAN": -5.39, "HSE06": -5.46, "PBEsol": -5.61}, {"member": "Si₀.₅Ge₀.₅(100)-(2×1), with one H on each dimer atom", "note": "1s of F, bonded to Si of the surface; counted from free F2's F bonded to F", "r²SCAN": -6.03, "HSE06": -6.13, "PBEsol": -6.21}, {"member": "Si₀.₅Ge₀.₅(100), with OH on each dimer's Si and H on its Ge, on alternate sides of the row", "note": "1s of F, bonded to Si of the surface; counted from free F2's F bonded to F", "r²SCAN": -6.09, "HSE06": -6.15, "PBEsol": -6.26}], "agreement": {"margin": 0.1, "all methods": {"on_each_member's_sign": {"agree": 4, "disagree": 0}, "on_each_pair's_order": {"agree": 5, "disagree": 0, "too_close_to_tell": 1}}, "HSE06 against r²SCAN": {"on_each_member's_sign": {"agree": 4, "disagree": 0}, "on_each_pair's_order": {"agree": 5, "disagree": 0, "too_close_to_tell": 1}, "mean_difference": -0.0925, "mean_absolute_difference_as_percent_of_the_mean_size": 1.5, "mean_absolute_difference_in_changes_between_members_as_percent_of_their_mean_size": 7.0}, "PBEsol against r²SCAN": {"on_each_member's_sign": {"agree": 4, "disagree": 0}, "on_each_pair's_order": {"agree": 5, "disagree": 0, "too_close_to_tell": 1}, "mean_difference": -0.18, "mean_absolute_difference_as_percent_of_the_mean_size": 3.0, "mean_absolute_difference_in_changes_between_members_as_percent_of_their_mean_size": 5.7}}}, {"quantity": "shift from the substrate's own line, of a surface atom that the species has changed, in eV", "methods_and_checks": ["Plane-wave PAW DFT in VASP 6.6.1, as the difference of total energies with and without a core hole, corrected on a surface for the hole's periodic images. Each functional takes the same structure, which r²SCAN+rVV10 in our DFT code relaxed, mostly from a learned potential's proposal. Each element's binding energies are tied to one measured line, so the functionals' agreement on their size shows little, and it's their changes between members that test them. The runs have a frozen core, and on our test molecules r²SCAN's 2p shifts of Al, Si, P and S were on average 6 to 7% larger than all-electron PySCF's, by up to 0.6 eV, and some metals' were off by as large a share or more. A small shift whose initial- and final-state parts nearly cancel can be off by a larger one. A member with unlike atoms of an element gives the sort that its note names. Unless the quantity names an element, that atom can be of another element from one member to the next, as the one that binds comes first. Outside metals each face has its own zero, its vacuum level, so a change of binding energy between faces includes that of their potentials, and spectra wouldn't show it as it stands. Members can differ in their site and coverage, and their own records have the known errors."], "members": [{"member": "bare Si₀.₅Ge₀.₅(100), with buckled dimers (p(2×2))", "note": "2p3/2 of surface Si bonded to Si and 2 Ge, and to F of the species", "r²SCAN": 1.09, "HSE06": 1.14, "PBEsol": 0.98}, {"member": "Si₀.₅Ge₀.₅(100)-(2×1), with one Cl on each dimer atom", "note": "2p3/2 of surface Si bonded to Cl and 2 Ge, and to F of the species", "r²SCAN": 1.79, "HSE06": 1.78, "PBEsol": 1.61}, {"member": "Si₀.₅Ge₀.₅(100)-(2×1), with one H on each dimer atom", "note": "2p3/2 of surface Si bonded to 2 Ge, and to 2 F of the species", "r²SCAN": 2.23, "HSE06": 2.23, "PBEsol": 2.0}, {"member": "Si₀.₅Ge₀.₅(100), with OH on each dimer's Si and H on its Ge, on alternate sides of the row", "note": "2p3/2 of surface Si bonded to O and Ge, and to 2 F of the species", "r²SCAN": 2.95, "HSE06": 2.92, "PBEsol": 2.66}], "agreement": {"margin": 0.1, "all methods": {"on_each_member's_sign": {"agree": 4, "disagree": 0}, "on_each_pair's_order": {"agree": 6, "disagree": 0}}, "HSE06 against r²SCAN": {"on_each_member's_sign": {"agree": 4, "disagree": 0}, "on_each_pair's_order": {"agree": 6, "disagree": 0}, "mean_difference": 0.0025, "mean_absolute_difference_as_percent_of_the_mean_size": 1.1, "mean_absolute_difference_in_changes_between_members_as_percent_of_their_mean_size": 4.2}, "PBEsol against r²SCAN": {"on_each_member's_sign": {"agree": 4, "disagree": 0}, "on_each_pair's_order": {"agree": 6, "disagree": 0}, "mean_difference": -0.203, "mean_absolute_difference_as_percent_of_the_mean_size": 10.0, "mean_absolute_difference_in_changes_between_members_as_percent_of_their_mean_size": 9.8}}}]}